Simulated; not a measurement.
{"formula": "BaCuP", "space_group": "P-6m2", "property": "elastic stiffness", "method": {"name": "r²SCAN, from the stresses under strains of about 1% with the atoms relaxed, at 0 K", "program": "dft", "known_error": "In our tests of r²SCAN on semiconductors and insulators without moments, the bulk modulus was typically 6% from the measured one (167 crystals), and the shear modulus 4%, mostly too high (57). The strained cells have tetrahedra with Blöchl's correction."}, "notes": ["The constants are the independent ones, in Voigt's notation, with x along a and y in the plane of a and b.", "The first three moduli are a polycrystal's, as Hill's means of Reuss's and Voigt's bounds, and they give the sound speeds and the Debye temperature. The hydrostatic bulk modulus is a single crystal's, in the limit of zero pressure. The minimum conductivity is Cahill's estimate of what vibrations alone would carry in the same solid fully disordered, at high temperature, and isn't the crystal's.", "An elastically stable crystal can still have unstable vibrations."], "caution": "The crystal's structure or ground state is in some doubt; see the notes after the results.", "structure": {"cell": {"a": 4.176, "c": 4.614}, "sites": [["Ba", "1a", 0, 0, 0], ["Cu", "1d", "1/3", "2/3", 0.5], ["P", "1f", "2/3", "1/3", 0.5]], "relaxed_in": "r²SCAN", "starting_structure": "a calculated one from the Open Quantum Materials Database"}, "values": {"bulk_modulus_GPa": 63.5, "shear_modulus_GPa": 41.5, "young_modulus_GPa": 102, "poisson_ratio": 0.23, "elastically_stable": true, "elastic_constants_GPa": {"C11": 129, "C12": 36.6, "C13": 29.9, "C33": 121, "C44": 34.5}, "density_g_per_cm3": 5.53, "hydrostatic_bulk_modulus_GPa": 63.4, "bulk_modulus_bounds_GPa": [63.4, 63.6], "shear_modulus_bounds_GPa": [41.0, 41.9], "universal_anisotropy_index": 0.11, "bulk_over_shear_modulus": 1.53, "young_moduli_along_x_y_z_GPa": [115, 115, 110], "linear_compressibilities_along_x_y_z_per_TPa": [4.99, 4.99, 5.8], "longitudinal_sound_speed_km_per_s": 4.64, "transverse_sound_speed_km_per_s": 2.74, "mean_sound_speed_km_per_s": 3.04, "debye_temperature_K": 317, "minimum_lattice_thermal_conductivity_W_per_m_K": 0.69}, "ground_state": {"method": "r²SCAN", "program": "dft", "energy_above_hull_meV_per_atom": 0, "magnetic_order": "none"}, "notes_on_the_results": {"notes": ["The remaining notes are on the crystal's structure and ground state.", "In r²SCAN, a gap as narrow as this crystal's is often half the real one, or less."]}, "run_times": {"this_property": ["r²SCAN relaxation in a fixed cell for the elastic constants, 4 runs (3 atoms, 5,184 k-points): from 11 s (1 step) to 38 s (3 steps) on 16 vCPUs (Intel Xeon), summing to 93 s."]}}